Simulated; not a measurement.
{"formula": "C4H4ClN3", "space_group": "Cmce", "property": "band gap", "method": {"name": "HSE06, without phonons or spin–orbit coupling, but for the values that name the coupling", "program": "dft", "known_error": ""}, "notes": ["Coordinates of k are in the reciprocal axes of the conventional cell."], "structure": {"cell": {"a": 7.454, "b": 8.024, "c": 16.617}, "sites": [["C", "8f", 0, 0.0835, 0.1602], ["C", "8f", 0, 0.1737, 0.9421], ["C", "16g", 0.1593, 0.015, 0.1323], ["H", "16g", 0.1172, 0.1631, 0.5194], ["H", "16g", 0.2119, 0.0652, 0.3489], ["N", "8f", 0, 0.1938, 0.4911], ["N", "16g", 0.1607, 0.1125, 0.9184], ["Cl", "8f", 0, 0.252, 0.225]], "relaxed_in": "r²SCAN+rVV10", "starting_structure": "a measured one from the Crystallography Open Database"}, "values": {"band_gap_eV": 3.39, "gap_type": "direct", "valence_top_at": "zone-boundary point k = (0, 1, 0)", "conduction_bottom_at": "zone-boundary point k = (0, 1, 0)", "least_direct_gap_eV": 3.39, "band_gap_with_spin_orbit_eV": 3.39}, "ground_state": {"method": "r²SCAN+rVV10", "program": "dft", "energy_above_hull_meV_per_atom": 263, "band_gap_eV": 2.55, "magnetic_order": "none"}, "notes_on_the_results": {"notes": ["Spin–orbit coupling doesn't change the gap in r²SCAN on this structure, and so is taken not to change HSE06's.", "The remaining notes are on the crystal's structure and ground state.", "Its volume ends 7% smaller than in the measured structure from which it began. The calculation leaves out thermal and zero-point expansion.", "Another structure of this formula, a measured one (COD 2233704) in space group P2_1/c, made of separate C₄H₄N₃Cl molecules whose atoms are bonded differently, lies 16 meV per atom below the crystal."]}, "run_times": {"this_property": ["HSE06 single point with band energies (48 atoms, 18 k-points, bands at 5 k-points): 28 s on 16 vCPUs (AMD EPYC).", "r²SCAN single point (48 atoms, 18 k-points): 17 s on 4 vCPUs (Intel Xeon).", "r²SCAN single point (48 atoms, 100 k-points): 11 s on 16 vCPUs (Intel Xeon).", "r²SCAN single point with band energies, 2 runs (48 atoms, 18 k-points): 12 s (bands at 12 k-points) and 20 s (bands at 39 k-points) on 16 vCPUs (Intel Xeon).", "r²SCAN+SOC single point with band energies (48 atoms, 18 k-points, with a search for the band edges over many further k-points): 28 s on 16 vCPUs (Intel Xeon).", "Together these used 28 vCPU-minutes.", "Of these, the runs added for a study of the band edges with spin–orbit coupling (methods run: r²SCAN, r²SCAN+SOC) used 20 vCPU-minutes.", "A calculation may also rest on runs that weren't added for it."]}}